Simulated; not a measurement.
{"material": "amorphous As₁₁Se₈₉", "nominal_atomic_percent": {"As": 11.0, "Se": 89.0}, "how_its_cells_were_made": "A learned potential (a NEP) cooled 6 melts of about 100 atoms (starting temperature 1200 K) at 0.7 K/ps, under 0.3 GPa, and another, PET-MAD, annealed them. VASP, in r²SCAN+rVV10 without spin, then relaxed each glass's atoms and volume at 0 K. The melts were cooled under a load, which was chosen to bring six trial glasses near their measured densities. So fast a quench leaves more disorder than a real glass has, and the composition may really crystallise or unmix.", "cell": "Number 3 of 6. One cell's values scatter about the glass's.", "atoms_in_the_cell": {"As": 12, "Se": 91}, "structure": {"method": "A learned potential's quench, last relaxed in r²SCAN+rVV10 by our DFT code.", "cubic_cell_side_angstrom": 14.652, "positions_angstrom": {"As": [[2.0, 10.72, 11.04], [9.58, 10.24, 10.97], [1.98, 5.65, 0.96], [3.1, 2.3, 1.24], [4.72, 3.63, 5.62], [9.1, 13.2, 5.94], [6.45, 10.76, 5.34], [0.28, 7.8, 3.14], [12.28, 11.5, 0.25], [9.52, 8.17, 2.65], [13.57, 7.04, 6.16], [4.79, 12.63, 9.21]], "Se": [[0.79, 9.42, 12.64], [3.74, 12.03, 0.26], [10.61, 14.12, 2.65], [7.69, 0.42, 14.44], [6.91, 13.09, 4.96], [3.88, 6.44, 10.23], [8.53, 13.05, 8.35], [10.59, 13.23, 0.5], [14.53, 2.86, 6.12], [8.1, 8.79, 12.16], [8.7, 9.95, 5.69], [2.75, 4.77, 4.84], [1.16, 4.37, 7.52], [7.13, 7.93, 2.56], [12.98, 8.21, 1.67], [10.2, 9.13, 0.51], [14.18, 5.76, 4.2], [3.74, 2.47, 7.5], [7.23, 13.12, 1.05], [4.55, 1.71, 4.1], [10.38, 5.37, 5.79], [10.95, 6.52, 12.54], [11.53, 1.14, 6.19], [8.27, 3.91, 8.22], [3.03, 7.76, 0.38], [13.08, 11.37, 2.54], [0.72, 10.97, 2.17], [0.69, 14.12, 0.14], [14.43, 9.05, 5.15], [13.11, 12.91, 10.72], [6.02, 3.26, 11.23], [2.56, 11.8, 5.24], [12.71, 1.66, 13.56], [11.69, 2.53, 0.88], [1.85, 9.32, 9.0], [14.38, 0.22, 10.73], [12.88, 5.93, 0.99], [7.87, 14.49, 12.19], [4.25, 10.07, 11.63], [5.0, 13.33, 1.75], [5.12, 12.25, 11.57], [1.72, 12.8, 3.29], [11.9, 9.57, 11.68], [10.14, 13.93, 11.77], [11.23, 7.55, 5.69], [9.57, 5.64, 9.11], [1.22, 1.5, 4.75], [7.39, 3.07, 1.91], [12.05, 3.82, 8.42], [13.11, 5.99, 13.33], [6.35, 10.2, 2.79], [10.4, 4.62, 3.56], [0.99, 2.33, 2.5], [11.11, 1.43, 11.89], [5.64, 0.17, 9.48], [2.68, 13.7, 13.62], [9.38, 9.12, 8.86], [2.3, 7.62, 12.76], [8.07, 4.96, 3.1], [7.99, 2.55, 10.1], [4.91, 5.75, 8.27], [12.43, 0.97, 2.46], [6.85, 11.45, 8.38], [1.54, 14.46, 7.57], [6.52, 5.39, 12.03], [5.42, 7.78, 7.17], [9.88, 4.47, 13.11], [4.07, 4.48, 1.25], [1.39, 2.61, 14.12], [4.11, 9.75, 2.71], [12.63, 8.19, 9.95], [7.9, 7.37, 9.34], [13.45, 9.75, 8.37], [7.84, 5.16, 13.98], [6.82, 1.46, 3.53], [1.86, 14.29, 9.87], [12.48, 13.14, 8.36], [1.64, 4.86, 13.35], [0.83, 3.51, 9.67], [11.48, 11.08, 7.94], [9.65, 10.39, 3.57], [5.43, 0.78, 7.22], [8.36, 10.14, 14.1], [9.25, 0.98, 5.69], [3.39, 8.17, 6.08], [11.61, 1.43, 8.51], [14.08, 12.47, 13.65], [3.63, 6.86, 4.12], [0.9, 12.29, 6.83], [1.66, 7.1, 9.68], [13.31, 4.32, 10.28]]}}, "density": {"method": "The volume that VASP's r²SCAN+rVV10 gave after the learned potential's quench.", "known_error": "It was about 4% under the measured density in 32 chalcogenide glasses and films.", "g_per_cm3": 4.27}, "thermal_conductivity": {"method": "Calculated by the harmonic theory of Allen and Feldman, in r²SCAN+rVV10 without spin, by our plane-wave PAW DFT code. That relaxed the cell's atoms again at its volume, to 0.003 eV/Å, and found its force constants by perturbation theory, at 300 eV and Γ. They were interpolated to 4×4×4 wavevectors, with the long-ranged forces of the Born charges. A mode's diffusivity sums its couplings to the others by the heat flux, and we gave that sum's delta function a Gaussian's standard deviation of 0.35 meV, which is four spacings of the lower half of the modes. The modes have Bose–Einstein statistics, and the structure is frozen at every temperature. Anharmonicity, the long free paths of sound waves, any electrons' heat and a film's interfaces are left out.", "known_error": "It usually reads low, and it failed its check on changes. For about 35 chalcogenide glasses and films at room temperature, it gave a median of about 0.75 of the measured value, and 0.6 to 1.15 for eight in ten. Most bulk selenides read about 0.7, as did Ge₂Sb₂Te₅, the best-measured film, while one laboratory's films and two Te-rich glasses mostly read high. It followed the changes among bulk Ge–Ga–Se glasses, but among like tellurides it did worse than assuming none. Other temperatures are unchecked, and many such glasses soften or crystallise below 600 K.", "at_300_k_w_per_m_k": 0.131, "along_x_y_and_z_at_300_k_w_per_m_k": [0.122, 0.131, 0.141], "by_temperature_w_per_m_k": {"100 K": 0.12, "150 K": 0.126, "200 K": 0.129, "250 K": 0.13, "300 K": 0.131, "400 K": 0.132, "500 K": 0.132, "600 K": 0.132}}, "dielectric_response": {"method": "Perturbation theory in r²SCAN+rVV10 by our DFT code, on one shifted k-point, with the ions' part from the harmonic modes at Γ. One soft mode can dominate that part in a cell.", "known_error": "These weren't checked against measurements, and defect levels in a quenched cell's gap can inflate them. In 99 chalcogenide cells the electronic constant was a median 6% above that of a method in VASP, and the static one 9%.", "electronic_dielectric_constant": 7.73, "static_dielectric_constant": 9.94, "mean_born_charges_e": {"As": 1.48, "Se": -0.19}}, "run_times": ["r²SCAN+rVV10 relaxation, perturbation theory with a field and Allen–Feldman sums in our DFT code (103 atoms): 1,432 s on 16 vCPUs (AMD EPYC)."]}